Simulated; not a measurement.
{"formula": "RbKAgCl3", "space_group": "P2_1/m", "property": "effective masses", "method": {"name": "r²SCAN+rVV10 without spin–orbit coupling or phonons, as the bare bands' conductivity masses, averaged over each edge's carriers at 300 K", "program": "The DFT code and BoltzTraP2 26.3.1", "known_error": "We have no test on bands as narrow as its holes', whose masses depend strongly on the functional, and whose real carriers often hop as small polarons, while in our tests the electrons' masses of 12 semiconductors were 8% off HSE06's."}, "notes": ["A carrier's mass is the harmonic mean over directions.", "The distance to the next band is the least at one k-point, among the states within 0.1 eV of the edge.", "Values are capped at 50 mₑ. A heavier mass is only rough, and the interpolation's noise can make it far too light.", "The remaining notes are on the crystal's structure and ground state.", "r²SCAN+rVV10 puts Cu's and Ag's filled d levels too high, so such a compound's gap is typically 1 to 2 eV too narrow, and can close."], "structure": {"cell": {"a": 9.231, "b": 4.307, "c": 9.567, "beta": 102.41}, "sites": [["Rb", "2e", 0.1857, 0.25, 0.2131], ["K", "2e", 0.6541, 0.25, 0.1576], ["Ag", "2e", 0.0898, 0.25, 0.587], ["Cl", "2e", 0.0985, 0.25, 0.8529], ["Cl", "2e", 0.5738, 0.25, 0.832], ["Cl", "2e", 0.7913, 0.25, 0.4958]], "relaxed_in": "r²SCAN+rVV10", "starting_structure": "a calculated one from the Alexandria database"}, "values": {"electron_mass_mₑ": 0.77, "electron_masses_by_direction_mₑ": {"along b": 0.51, "at 2° from c": 0.85, "at 2° from the normal to the bc plane": 1.3}, "electron_density_of_states_mass_mₑ": 0.77, "effective_density_of_conduction_states_at_300_K_per_cm3": 1.7e+19, "conduction_bottom_at": "Γ", "distance_to_the_next_conduction_band_eV": 1.94, "hole_mass_mₑ": 3.8, "hole_masses_by_direction_mₑ": {"along b": 1.3, "at 10° from the normal to the ab plane": "over 50", "at 10° from a": "over 50"}, "hole_density_of_states_mass_mₑ": 7.3, "effective_density_of_valence_states_at_300_K_per_cm3": 5e+20, "valence_top_at": "Γ", "distance_to_the_next_valence_band_eV": 0.03}, "ground_state": {"method": "r²SCAN+rVV10", "program": "dft", "energy_above_hull_meV_per_atom": 47, "magnetic_order": "none"}, "notes_on_the_results": {"notes": ["Holes, whose edge lies at Γ: 1.29 mₑ along b, 180 at 10° from the normal to the ab plane and 410 at 10° from a, with a harmonic mean of 3.82. Their density-of-states mass, with all bands and valleys, is 7.35 mₑ. At the edge's own wavevector, the next band lies 0.10 eV lower. Among the states within 0.1 eV of the edge, that vertical distance falls to about 0.03 eV."]}, "run_times": {"this_property": ["r²SCAN+rVV10 single point with band energies, 5 runs (12 atoms, 24 k-points): from 9 s (bands at 48 k-points) to 20 s (bands at 320 k-points) on 16 vCPUs (Intel Xeon), summing to 67 s.", "BoltzTraP2, band interpolation and Boltzmann transport (12 atoms, 9 bands, 343 irreducible k-points): 6 s on 4 vCPUs (AMD EPYC).", "Together these used 18 vCPU-minutes."]}}